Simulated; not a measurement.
{"formula": "Sb3AsS6", "space_group": "P2_1/m", "property": "Bader charges", "method": {"name": "r²SCAN+rVV10, with Bader's analysis of the density", "program": "our DFT code", "known_error": "In our tests on over 100 crystals, our DFT code's and VASP's mean charges of an element differed by 0.01 e in the median, and by about 0.3 e at most, in perchlorates, where our DFT code's match a calculation with all the electrons."}, "notes": ["Sites are numbered by element in the order of the structure's list, and are given only where an element's atoms differ by 0.05 e or more.", "A Bader charge is not an oxidation state: in a salt it's usually smaller, and in an alloy it also counts how the atoms share the space.", "Our own script averages the atoms' charges, and gives any maximum of the density on a bond between two like atoms of a non-metal or metalloid to those atoms.", "The values leave out spin–orbit coupling."], "caution": "The crystal's structure or ground state is in some doubt; see the notes after the results.", "structure": {"cell": {"a": 11.355, "b": 3.761, "c": 11.848, "beta": 102.1}, "sites": [["Sb", "2e", 0.0616, 0.25, 0.1459], ["Sb", "2e", 0.4484, 0.25, 0.6696], ["Sb", "2e", 0.8478, 0.25, 0.4209], ["As", "2e", 0.6818, 0.25, 0.9557], ["S", "2e", 0.1076, 0.25, 0.4256], ["S", "2e", 0.114, 0.25, 0.9549], ["S", "2e", 0.2736, 0.25, 0.7514], ["S", "2e", 0.4476, 0.25, 0.111], ["S", "2e", 0.6315, 0.25, 0.4755], ["S", "2e", 0.7678, 0.25, 0.7962]], "relaxed_in": "r²SCAN+rVV10", "starting_structure": "a calculated one from the Alexandria database"}, "values": {"mean_charges_e": {"Sb": 1.26, "As": 0.9, "S": -0.78}, "charges_of_unlike_sites_e": {"Sb1": 1.27, "Sb2": 1.21, "Sb3": 1.29, "S1": -0.86, "S2": -0.83, "S3": -0.84, "S4": -0.63, "S5": -0.81, "S6": -0.7}, "mean_basin_volumes_Å3": {"Sb": 22.3, "As": 18.8, "S": 26.9}}, "ground_state": {"method": "r²SCAN+rVV10", "program": "our DFT code", "energy_above_hull_meV_per_atom": 73, "magnetic_order": "none"}, "notes_on_the_results": {"notes": ["The remaining notes are on the crystal's structure and ground state.", "The crystal's relaxation moved far from the starting structure.", "Started from a learned potential's guess instead, DFT relaxes the crystal into another form, with space group P2_1/m and 25.17 Å³ per atom, which is 9 meV per atom lower.", "Another structure of this formula, one from the Materials Project in space group Pmc2_1, lies 52 meV per atom below the crystal.", "In r²SCAN+rVV10, a gap as narrow as this crystal's is often half the real one, or less."]}, "run_times": {"this_property": ["Our DFT code, r²SCAN+rVV10 single point with Bader charges (20 atoms, 90 k-points): 22 s on 16 vCPUs (AMD EPYC)."]}}